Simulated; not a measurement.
{"formula": "V(BF4)F", "space_group": "C2/c", "property": "effective masses", "method": {"name": "r²SCAN+U without spin–orbit coupling or phonons, as the bare bands' conductivity masses, averaged over each edge's carriers at 300 K", "program": "The DFT code and BoltzTraP2 26.3.1"}, "notes": ["A carrier's mass is the harmonic mean over directions.", "The distance to the next band is the least at one k-point, among the states within 0.1 eV of the edge.", "The moments are held in their order, which a real crystal may have lost at 300 K. Another order, even of nearly the same energy, can halve or double a heavy mass.", "Values are capped at 50 mₑ. A heavier mass is only rough, and the interpolation's noise can make it far too light.", "These masses can depend strongly on the U, and with the same U two codes differed by a quarter in one of our tests. Real carriers in such a crystal may hop as small polarons, which are left out.", "Coordinates of k are in the reciprocal axes of the conventional cell.", "The remaining notes are on the crystal's structure and ground state.", "In our tests on five chlorides and bromides, the gap in r²SCAN with a U was up to 1.5 eV too narrow. We have tested no fluoride, whose gap may be several eV too narrow.", "r²SCAN+U can choose the wrong magnetic order, or give one to a crystal that really has none."], "caution": "Some of these results are doubtful; see the notes after them.", "values": {"electron_mass_mₑ": 2.4, "electron_masses_by_direction_mₑ": {"at 10° from the normal to the bc plane": 2.0, "along b": 2.2, "at 10° from c": 3.5}, "electron_density_of_states_mass_mₑ": 1.9, "effective_density_of_conduction_states_at_300_K_per_cm3": 6.5e+19, "conduction_bottom_at": "Γ", "distance_to_the_next_conduction_band_of_its_spin_eV": 0.18, "hole_mass_mₑ": "over 50", "hole_masses_by_direction_mₑ": {"along c": 27, "along b": "over 50", "normal to the bc plane": "over 50"}, "hole_density_of_states_mass_mₑ": 43, "effective_density_of_valence_states_at_300_K_per_cm3": 7e+21, "valence_top_at": "zone-boundary point k = (1, 0, −0.5)", "distance_to_the_next_valence_band_of_its_spin_eV": 0.02}, "structure": {"cell": {"a": 7.015, "b": 7.951, "c": 7.423, "beta": 117.48}, "sites": [["V", "4a", 0, 0, 0], ["B", "4e", 0, 0.3422, 0.25], ["F", "4e", 0, 0.9057, 0.25], ["F", "8f", 0.0793, 0.2409, 0.1451], ["F", "8f", 0.1653, 0.4437, 0.3891]], "relaxed_in": "r²SCAN+U (U = 1 eV on V)", "starting_structure": "a calculated one from the Alexandria database"}, "ground_state": {"method": "r²SCAN+U", "program": "dft", "energy_above_hull_meV_per_atom": 26, "magnetic_order": "antiferromagnetic"}, "notes_on_the_results": {"notes": ["Holes, whose edge lies at the zone-boundary point k = (1, 0, −0.5): 26.6 mₑ along c, 2000 along b and 3100 normal to the bc plane, with a harmonic mean of 78. Their density-of-states mass, with all bands and valleys, is 42.5 mₑ. At the edge's own wavevector, the next band of its spin lies 0.04 eV lower. Among the states within 0.1 eV of the edge, that vertical distance falls to about 0.02 eV.", "The remaining notes are on the crystal's structure and ground state.", "In rougher runs, whose k-points may differ, another magnetic order has nearly the lowest one's energy, and a gap in r²SCAN+U that is about 0.4 eV narrower."], "on_the_method": {"known_error": "We have no test on magnets or on bands as narrow as its holes', whose masses depend strongly on the functional and the U, and whose real carriers often hop as small polarons."}}, "run_times": {"this_property": ["r²SCAN+U single point with band energies, 5 runs (14 atoms, 243 k-points, spin-polarised): from 25 s (bands at 273 k-points) to 29 s (bands at 320 k-points) on 16 vCPUs (AMD EPYC), summing to 2.3 min.", "BoltzTraP2, band interpolation and Boltzmann transport (14 atoms, 10 bands, 687 irreducible k-points): 24 s on 4 vCPUs (AMD EPYC).", "Together these used 38 vCPU-minutes."]}}